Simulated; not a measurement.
{"formula": "Sc2RhCuGa4", "space_group": "Amm2", "property": "electron–phonon coupling and superconductivity", "method": {"name": "Harmonic phonons and their coupling to the electrons by linear response in r²SCAN, without spin–orbit coupling, and then the isotropic Eliashberg equations, with an assumed μ* of 0.13, the conventional value (arXiv:cond-mat/9604124), which we take at the phonons' root mean square energy", "program": "dft", "known_error": "In our tests on 39 superconductors it gave 0.3 to 5.5 times the measured transition temperature, and typically 1.3 times, on 20 its λ was typically 1.5 times the value inferred from experiment, and a few metals that hardly superconduct, or don't, got transitions of up to 12 K."}, "notes": ["The mesh of phonons stands for a supercell 12 Å wide. The electrons' smearing of 0.4 eV, with which the phonons were calculated, can hide a weak charge-density wave. For the sums over the Fermi surface, the phonons and their coupling were interpolated onto a much denser mesh.", "With an eighth of the points on the mesh for the Fermi surface, λ comes out within 1%. The full mesh's density of states is within 3% of the converged one. The phonons' own mesh wasn't refined. At q = (0, 0.5, 0.5), q = (0.5, 0, 0) and q = (0.5, 0, 1) in the reciprocal axes of the cell that is given, where a distortion would double the primitive cell, the phonons are merely interpolated, so an instability there could be missed.", "A transition temperature of zero means that none was found down to 0.1 K."], "values": {"electron_phonon_coupling_lambda": 0.35, "lambda_by_the_element_that_moves": {"Sc": 0.07, "Rh": 0.05, "Cu": 0.05, "Ga": 0.18}, "three_lowest_branches_share_of_lambda_percent": 28, "most_strongly_coupled_share_of_the_zone_that_gives_half_of_lambda_percent": 44, "superconducting_temperature_K": 0.0, "superconducting_temperature_at_other_mu_star_K": {"0.10": 0.28, "0.16": 0}, "superconducting_temperature_anisotropic_K": 0.0, "sommerfeld_coefficient_with_phonon_enhancement_mJ_per_K2_per_mol_of_formula_units": 9.7, "states_of_both_spins_at_fermi_level_per_eV_per_atom": 0.38, "plasma_energy_eV": 3.9, "root_mean_square_fermi_speed_1e6_m_per_s": 0.49, "coupling_weighted_logarithmic_mean_phonon_energy_meV": 15, "coupling_weighted_root_mean_square_phonon_energy_meV": 18, "lambda_times_mean_square_phonon_energy_meV2": 120, "phonon_energy_below_which_half_of_lambda_lies_meV": 16, "highest_phonon_energy_meV": 33}, "structure": {"cell": {"a": 6.494, "b": 4.118, "c": 9.677}, "sites": [["Sc", "2a", 0, 0, 0], ["Sc", "2b", 0.5, 0, 0.1598], ["Rh", "2a", 0, 0, 0.2842], ["Cu", "2b", 0.5, 0, 0.8738], ["Ga", "4c", 0.2032, 0, 0.7106], ["Ga", "4c", 0.3043, 0, 0.4472]], "relaxed_in": "r²SCAN", "starting_structure": "a calculated one from the Open Quantum Materials Database"}, "ground_state": {"method": "r²SCAN", "program": "dft", "energy_above_hull_meV_per_atom": 1, "magnetic_order": "none"}, "run_times": {"this_property": ["r²SCAN single point, 2 runs (8 atoms): 9 s (72 k-points) and 45 s (750 k-points) on 4 vCPUs (Intel Xeon).", "r²SCAN relaxation (8 atoms, 288 k-points, 4 steps): 12 s on 16 vCPUs (Intel Xeon).", "r²SCAN DFPT electron–phonon coupling with its ground state, Boltzmann resistivity and Eliashberg equations (8 atoms, 324 k-points, 12-point q-mesh, 6,144-point fine k- and q-mesh): 62 min on 60 vCPUs (Intel Xeon).", "Together these used 62 vCPU-hours."]}}